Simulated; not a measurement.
{"formula": "Mg2Ag2Au3", "space_group": "C2/m", "property": "Mössbauer parameters", "of": {"nucleus": "197Au"}, "method": {"name": "r²SCAN", "program": "dft", "known_error": "Those of linear gold(I) were 11 to 38% too small, and those of square-planar gold(III) up to 1.9 mm/s off, most of all where the measured one is near zero."}, "notes": ["Spin–orbit coupling is left out, which can move the gradients at and beside Au. In our tests it moved some heavy elements' by next to nothing, and Bi's in Bi₂Se₃ by over half.", "The line was fitted to shifts from −1.47 to +2.45 mm/s, so one outside that range may be further off."], "values": {"sites": {"Au1": {"isomer_shift_mm_per_s": null, "quadrupole_splitting_mm_per_s": -1.32, "Vzz_1e21_V_per_m2": -11.8, "asymmetry": 0.59, "Vzz_axis": "at 71° to its shortest bond (to Mg)"}, "Au2": {"isomer_shift_mm_per_s": null, "quadrupole_splitting_mm_per_s": -0.74, "Vzz_1e21_V_per_m2": -6.92, "asymmetry": 0.14, "Vzz_axis": "at 85° to its shortest bond (to Mg)"}}}, "structure": {"cell": {"a": 9.14, "b": 4.121, "c": 6.576, "beta": 99.09}, "sites": [["Mg", "4i", 0.2928, 0, 0.8368], ["Ag", "4i", 0.4222, 0, 0.279], ["Au", "2a", 0, 0, 0], ["Au", "4i", 0.1413, 0, 0.4268]], "relaxed_in": "r²SCAN", "starting_structure": "a calculated one from the Alexandria database"}, "ground_state": {"method": "r²SCAN", "program": "dft", "energy_above_hull_meV_per_atom": 53, "magnetic_order": "none"}, "notes_on_the_results": {"notes": ["The parameters are for atoms at rest. Velocities are for the γ ray of 77.3 keV. The splitting has the sign of eQVzz, for the ground level's tabulated quadrupole moment Q of +547 mb (Stone, IAEA, INDC(NDS)-0833, 2021). A site's number counts its element's sites in the structure's order.", "At Au1 the isomer shift comes out as +2.78 mm/s.", "At Au2 the isomer shift comes out as +1.77 mm/s.", "By Löwdin's projections in the DFT code, Au1's d orbitals hold 9.81 electrons, and dxy + dx²−y² − (dxz + dyz)/2 − dz² is +0.01, with z along the axis of Vzz; Au2's d orbitals hold 9.81 electrons, and dxy + dx²−y² − (dxz + dyz)/2 − dz² is +0.01, with z along the axis of Vzz. These counts move charge from anions to cations, so they compare only between sites with like neighbours, and to about 0.03 electron. A positive imbalance makes Vzz more positive, but uneven p orbitals, which aren't counted, often outweigh it.", "The isomer shift is against a source in Pt, from the density at the nucleus by a straight line that is fitted to the measured shifts of 12 sites. It misses those by nearly a fifth of their range, so the shift isn't given as a value."]}, "run_times": {"this_property": ["r²SCAN single point with electric field gradients (7 atoms, 3,520 k-points): 1.7 min on 16 vCPUs (Intel Xeon).", "r²SCAN single point with electric field gradients on a coarser k-mesh as a check (7 atoms, 1,600 k-points): 88 s on 4 vCPUs (Intel Xeon).", "r²SCAN single point (7 atoms, 768 k-points): 18 s on 16 vCPUs (Intel Xeon).", "Together these used 37 vCPU-minutes."]}}